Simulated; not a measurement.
{"formula": "Ca2N", "space_group": "P-3m1", "property": "plasma frequency and Fermi velocity", "method": {"name": "r²SCAN+rVV10", "program": "The DFT code and BoltzTraP2 26.3.1", "known_error": "In our tests on 28 metals, its plasma frequencies missed the measured ones by 13% in the median and were mostly too high, most of all in the magnets Fe and FeSn, at 1.7 and 2.6 times the measured."}, "notes": ["BoltzTraP2 interpolated the bands from 870 irreducible k-points. The sums over the Fermi surface are at 300 K, without spin–orbit coupling. The plasma frequency is Drude's, unscreened. All electrons are taken to have one mean free path λ, which isn't calculated. Correlations that make electrons heavier are left out."], "structure": {"cell": {"a": 3.578, "c": 6.429}, "sites": [["Ca", "2d", "1/3", "2/3", 0.1938], ["N", "1a", 0, 0, 0]], "relaxed_in": "r²SCAN+rVV10", "starting_structure": "a calculated one from the Alexandria database"}, "values": {"plasma_frequency_eV": 2.87, "rms_fermi_velocity_1e5_m_per_s": 5.42, "resistivity_times_mean_free_path_1e-16_ohm_m2": 32.3, "lowest_plasma_frequency_eV": 0.94, "highest_plasma_frequency_eV": 3.45, "resistivity_times_mean_free_path_along_best_axis_1e-16_ohm_m2": 22.3, "resistivity_times_mean_free_path_along_worst_axis_1e-16_ohm_m2": 303}, "measured": ["Measured on Ca2N (R-3m): plasma energy 2.78 eV (Drude-Lorentz fit to reflectivity)."], "ground_state": {"method": "r²SCAN+rVV10", "program": "dft", "energy_above_hull_meV_per_atom": 0, "magnetic_order": "none"}, "notes_on_the_results": {"notes": ["The plasma frequency is 3.45 eV in the ab plane and 0.94 along c, with a root mean square of 2.87. On their own k-mesh, these sums have 0.25 states per eV and atom at the Fermi level.", "The resistivity times λ is 22.3 × 10⁻¹⁶ Ω m² in the ab plane and 303 along c, with a harmonic mean of 32.3."]}, "run_times": {"this_property": ["r²SCAN+rVV10 single point with band energies, 4 runs (3 atoms, 726 k-points): from 6 s (bands at 126 k-points) to 7 s (bands at 330 k-points) on 4 vCPUs (AMD EPYC), summing to 25 s.", "r²SCAN+rVV10 single point with band energies (3 atoms, 726 k-points, bands at 870 k-points): 6 s on 16 vCPUs (AMD EPYC).", "BoltzTraP2, band interpolation and Boltzmann transport, 3 runs (3 atoms, 1 band): from 3 s (126 irreducible k-points) to 5 s (870 irreducible k-points) on 4 vCPUs (Intel Xeon), summing to 11 s.", "Together these used 4.0 vCPU-minutes."]}}